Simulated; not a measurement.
{"formula": "Hf4CuP", "space_group": "P4/mcc", "property": "plasma frequency and Fermi velocity", "method": {"name": "r²SCAN", "program": "The DFT code and BoltzTraP2 26.3.1", "known_error": "In our tests on 28 metals, its plasma frequencies missed the measured ones by 13% in the median and were mostly too high, most of all in the magnets Fe and FeSn, at 1.7 and 2.6 times the measured."}, "notes": ["BoltzTraP2 interpolated the bands from 1560 irreducible k-points. The sums over the Fermi surface are at 300 K, without spin–orbit coupling. The plasma frequency is Drude's, unscreened. All electrons are taken to have one mean free path λ, which isn't calculated. Correlations that make electrons heavier are left out."], "structure": {"cell": {"a": 6.44, "c": 5.225}, "sites": [["Hf", "8m", 0.159, 0.345, 0], ["Cu", "2a", 0, 0, 0.25], ["P", "2c", 0.5, 0.5, 0.25]], "relaxed_in": "r²SCAN", "starting_structure": "a calculated one from the Materials Project"}, "values": {"plasma_frequency_eV": 3.11, "rms_fermi_velocity_1e5_m_per_s": 2.94, "resistivity_times_mean_free_path_1e-16_ohm_m2": 16.8, "lowest_plasma_frequency_eV": 2.72, "highest_plasma_frequency_eV": 3.78, "resistivity_times_mean_free_path_along_best_axis_1e-16_ohm_m2": 13.2, "resistivity_times_mean_free_path_along_worst_axis_1e-16_ohm_m2": 19.5}, "ground_state": {"method": "r²SCAN", "program": "dft", "energy_above_hull_meV_per_atom": 60, "magnetic_order": "none"}, "notes_on_the_results": {"notes": ["The plasma frequency is 2.72 eV in the ab plane and 3.78 along c, with a root mean square of 3.11.", "The resistivity times λ is 19.5 × 10⁻¹⁶ Ω m² in the ab plane and 13.2 along c, with a harmonic mean of 16.8."]}, "run_times": {"this_property": ["r²SCAN single point with band energies (12 atoms, 200 k-points, bands at 48 k-points): 14 s on 4 vCPUs (AMD EPYC).", "r²SCAN single point with band energies, 9 runs (12 atoms, 200 k-points): from 14 s (bands at 105 k-points) to 34 s (bands at 630 k-points) on 16 vCPUs (AMD EPYC), summing to 3.5 min.", "BoltzTraP2, band interpolation and Boltzmann transport, 5 runs (12 atoms): from 3 s (10 bands, 48 irreducible k-points) to 15 s (10 bands, 1,560 irreducible k-points) on 4 vCPUs (AMD EPYC), summing to 31 s.", "Together these used 58 vCPU-minutes."]}}